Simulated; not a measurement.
{"defect": "a dangling bond on Al, backed by three N", "passivant": "Ge in place of the Al", "place": "0.7 Å into the Al₀.₂₅Ga₀.₇₅N from interface 1, the metal face, (0001), of Al₀.₂₅Ga₀.₇₅N under Si₃N₄", "stack": "Si₃N₄ on the polar faces of Al₀.₂₅Ga₀.₇₅N", "series": ["one dangling bond's passivants (at H159, a dangling bond on Al, backed by three N) in a stack of Si₃N₄ on the polar faces of Al₀.₂₅Ga₀.₇₅N, by the passivant"], "model": "The clean cell has 292 atoms and is 11.5 × 11.5 Å in the plane. It repeats 12 Å of Al₀.₂₅Ga₀.₇₅N and 11 Å of amorphous Si₃N₄, with no vacuum. In the plane the Al₀.₂₅Ga₀.₇₅N has r²SCAN's lattice constant of GaN (a = 3.184 Å). About a quarter of each plane's cations are Al, at random, but its band edges are an ordered alloy's. The film is one small network of about 3.0 g/cm³, which stands in for the glass. 10% of its atoms are H, which its band edges and permittivity leave out. Interface 1 has ten Ga–N and three Al–N bonds to the film. Interface 2 has seven N–Si bonds to the film, with three threefold N atoms left unbonded to it. Both faces' bonding was chosen by counting electrons, to fill every bond and to offset the crystal's polarisation. In r²SCAN the highest filled level, which lies mostly on N in the film, is 0.5 eV over the channel's valence edge. The cell has one twofold N atom, five fourfold N atoms and one fivefold Si atom. The cell has the bonds of a model of Si₃N₄ on the polar faces of GaN. That is one of 48 networks that were annealed by switching bonds under a model of springs, with 21 H atoms on chosen sorts of site. The learned potential PET-MAD relaxed the lowest, and r²SCAN chose among eight for a low energy, a clean gap, a small field in the channel and a usual density. The cell was aged until 47 anneals and pushes with PET-MAD proposed nothing that r²SCAN put 0.01 eV lower. r²SCAN then relaxed its atoms and its period. A real interface has many local structures, and this is only one.", "method": "Plane-wave PAW DFT in our DFT code, with waves that fade out about a cutoff of 510 eV and end at 561, the one k-point (¼, ¼, ¼) and 0.01 eV of Gaussian smearing. The meta-GGA r²SCAN and the screened hybrid HSE06 each relaxed all the atoms, at a fixed lattice. The learned potential PET-MAD, which knows no charge, relaxed 12 starts of the bare defect and 17 with the passivant, and proposed their forms. Rough neutral single points, and then the relaxed states' orbitals, suggested which charges could be stable with the Fermi level between about 0.0 and 5.2 eV on HSE06's scale below. No charge past ±4 was tried, nor past ±2 in a cell that differs from the clean one only by an O atom or an added H. r²SCAN relaxed the likeliest forms, and any that were built by rule, with the charge +1, 0 or −1 when bare and +2, +1, 0, −1 or −2 with the passivant. HSE06 relaxed the lowest of them, and further starts. Each charge's lowest state was then solved again with a free spin and a search for lower electronic states. A charge counts only if it stays at the defect, and its periodic images are removed by this study's own solution of Komsa and Pasquarello's model for layered dielectrics. The single points are only of the charges that HSE06 holds. So small a cell can't show a shallow level. A layer's band edges are calculated apart, in the same functional on a k-mesh, and lined up by the potential at its inner atoms. They are the bulk material's, and lack a thin layer's confinement, though a monolayer's are those of the lone sheet. A crystal's have r²SCAN's shift from spin–orbit coupling, which nothing else has, and a glass's lie in the tails of its bands. No energy has vibrations or temperature.", "known_errors": "Against 10 measured activation energies of H₂'s reaction with dangling bonds and of the H's loss, with zero-point terms, HSE06 was 0.35 eV off on average (16% of their size). That missed our marks, but beat predicting no change between like cases. The others' mean misses were: HISS 0.36 eV (17%), r²SCAN 0.39 eV (18%). At the Si and Ge of a channel, its barriers counted from H₂ in the gas were on average 0.33 eV too low (21%), and its energies to free an H atom 0.48 eV too high (18%). Some of the measured barriers count from H₂ dissolved in the oxide, which could move that first error by 0.1 eV (6%) either way. Those are all in Si, SiGe, SiC or SiO₂, and no other material's, passivant's or step's energy was checked. r²SCAN's anharmonic X–H stretches were on average 2.6% from 12 measured ones, some of them on free surfaces. That failed our check, as it did no better between like cases than predicting no change. Against 10 measured levels of dangling bonds at Si and SiC under SiO₂, HSE06 was 0.58 eV off on average (28% of the gap). That failed our check, as it did no better between like cases than predicting no change. On Si its +1/0 levels were on average 0.31 eV too low (28%), and its 0/−1 levels 0.13 eV too high (12%). On SiC those of a C adatom over a second-layer C, which may not be the measured centre, were 2.01 eV too high (62%). On the hollow site, which was tried afterwards, its +1/0 level was 0.43 eV too low (13%), and its 0/−1 level 0.92 eV too high (28%). Against 46 measured levels of main-group defects in bulk crystals, placed in the middle of such stacks' channels, HSE06 gave a value for 43, and was 0.13 eV off on average (7% of the gap). That missed our marks, but beat predicting no change between like cases. Against 24 measured levels of transition metals placed likewise, HSE06 was 0.18 eV off on average (13% of the gap). That passed our check. Against 9 measured levels in insulators, which are less surely assigned, HSE06 gave a value for 7, and was 0.54 eV off on average (8% of the insulator's calculated gap), mostly too low. That missed our marks, but beat predicting no change between like cases. Against 36 measured valence offsets at insulators, HSE06 was 0.73 eV off on average (36% of their size), mostly too low. That missed our marks, but beat predicting no change between like cases. HSE06's isotropic hyperfine couplings were a median of 22% from 9 measured ones. That missed our marks, but beat predicting no change between like cases. This stack's HSE06 barrier for holes from Al₀.₂₅Ga₀.₇₅N into amorphous Si₃N₄, at its (0001) face, is 0.83 eV (19% of the latter layer's calculated gap) under one laboratory's measurement. This stack's HSE06 barrier for electrons from Al₀.₂₅Ga₀.₇₅N into amorphous Si₃N₄, at its (0001) face, is 0.70 eV (94%) over one laboratory's measurement. At the nitride's K centre (a dangling bond on Si with three N behind it), HSE06 had the neutral's spin on that Si, as measured, at 6 of 6 sites, and the measured negative U at 2 of 6 sites (with no value at 1). The mean of its two levels was 1.22 eV too low (27% of the gap). This is no independent check. A 4×4 k-mesh moved r²SCAN's formation energies of seven defects by up to 0.03 eV (about 1%) in a stack on Si that is 12 Å wide, and a Si vacancy's by 0.18 eV (about 5%) in one of 11 Å. The search for forms had one round unless the method says two, and it can miss a lower one, above all in a glass. After one round, a harder search put some charge over 0.1 eV lower in r²SCAN in 18 of 70 random defects, by 0.55 eV on average (19% of those formation energies) and up to 1.3. After two, a third round did so in 8 of 50 others, by 0.47 eV on average (23% of those formation energies) and up to 1.0. A state with fewer than two unpaired electrons had our DFT code's light search for lower electronic states, and its standard one lowered none of 180 such states. In 139 defects, VASP's r²SCAN levels on the same structures differed by 0.02 eV on average (0.8% of the first layer's HSE06 gap). In 73 cases drawn at random, a wider search from another seed found a passivated form over 0.1 eV lower in r²SCAN for 21, by up to 3.44 eV (74% of its binding energy). In 69 cases, VASP's r²SCAN binding energy on the same structures differed by 0.03 eV on average (0.5%).", "notes": ["Where a charge has rebonded, that goes into its binding and reaction energies too.", "In HSE06 the valence band of amorphous Si₃N₄ reaches into the gap of Al₀.₂₅Ga₀.₇₅N, to 0.74 eV, so a level or a Fermi level under that lies in that band.", "At a level outside the gap of Al₀.₂₅Ga₀.₇₅N, one of the two charges would in time give its carrier to those bands. It stays at the defect here, since this thin cell's gap is wider or its own atoms hold it.", "With the passivant: In HSE06's charge +2 every held start rebonded, so that the defect left the site at which it was made, or spread into the glass. A level to a charge that stayed includes that rearrangement, which needn't be undone when the carrier returns."], "conventions": "Edges, levels and orbitals count from each functional's own valence edge of Al₀.₂₅Ga₀.₇₅N, where that layer comes nearest to the bare defect. A built-in field makes that edge vary with depth, which moves any energy that changes the charge. A binding energy is what it takes to remove the passivant, and a reaction energy is negative where passivation gives energy off. A solid element has its r²SCAN structure, a dense k-mesh, and no spin unless it's Cr, Mn, Fe, Co or Ni. A hybrid's energy for a metal is a doubtful zero, as the program often warned there of an unstable state, and its search lowered Co and Ni by 0.1 to 0.3 eV an atom. An energy at an edge or at mid-gap has the Fermi level there in Al₀.₂₅Ga₀.₇₅N, and each defect in its lowest held charge. Atoms keep their numbers in the clean stack, added ones follow those, and z runs across the layers. Each near atom is at its periodic image nearest the defect, so a bond may cross the cell's edge. An IAO charge is an atom's charge in our DFT code's intrinsic atomic orbitals.", "band_edges_eV": {"HSE06": {"Al₀.₂₅Ga₀.₇₅N": {"valence": 0.0, "conduction": 3.72}, "amorphous Si₃N₄": {"valence": 0.74, "conduction": 5.18}}, "HISS": {"Al₀.₂₅Ga₀.₇₅N": {"valence": 0.0, "conduction": 4.6}, "amorphous Si₃N₄": {"valence": 0.67, "conduction": 5.94}}, "TASK": {"Al₀.₂₅Ga₀.₇₅N": {"valence": 0.0, "conduction": 3.68}, "amorphous Si₃N₄": {"valence": 0.83, "conduction": 5.34}}, "r²SCAN": {"Al₀.₂₅Ga₀.₇₅N": {"valence": 0.0, "conduction": 2.9}, "amorphous Si₃N₄": {"valence": 0.8, "conduction": 4.35}}, "G₀W₀ from HSE06, in the bulk crystal, on HSE06's scale, with no like correction to the defect's levels": {"known_error": "G₀W₀'s edges aren't shown to be better than the hybrids'. It has no vertex terms or vibrations, its gap of Si is 1.41 eV, or 26% over the 1.12 measured at room temperature, and a start from r²SCAN made seven crystals' gaps 6 to 15% narrower.", "Al₀.₂₅Ga₀.₇₅N": {"valence": -0.83, "conduction": 3.66}}}, "reaction_energy_at_mid-gap_eV": {"exchanging atoms with Ge and fcc Al": {"HSE06": 2.52, "HISS": 2.79, "r²SCAN": 2.33}}, "effect on the gap of Al₀.₂₅Ga₀.₇₅N": {"bare, it has a deep level in the gap; with the passivant, it has a deep level in the gap, with a charge that has rebonded": ["HSE06", "HISS", "TASK"], "bare, it has a deep level in the gap; with the passivant, it has a deep level in the gap": ["r²SCAN"]}, "lowest_held_charges_as_the_Fermi_level_rises_through_that_gap": {"bare": {"HSE06": ["+1", "0"], "HISS": ["+1", "0"], "TASK": ["+1", "0"], "r²SCAN": ["+1", "0"]}, "passivated": {"HSE06": ["+2", "+1", "0"], "HISS": ["+2", "+1", "0"], "TASK": ["+2", "+1", "0"], "r²SCAN": ["+2", "+1", "0"]}}, "charge_transition_levels_eV": {"bare": {"+1/0": {"HSE06": 3.2, "HISS": 3.7, "TASK": 2.88, "r²SCAN": 2.52}, "0/−1": {"HSE06": 4.01, "HISS": 4.69, "TASK": 3.98, "r²SCAN": 3.41}}, "passivated": {"+2/+1": {"HSE06": 1.31, "HISS": 1.74, "TASK": 0.74, "r²SCAN": 0.56}, "+1/0": {"HSE06": 1.62, "HISS": 2.09, "TASK": 1.19, "r²SCAN": 1.05}, "0/−1": {"HSE06": 4.37, "HISS": 4.93, "TASK": 4.16, "r²SCAN": 3.71}, "−1/−2": {"HSE06": 4.55, "HISS": 5.16, "TASK": 4.31}}}, "agreement_of_the_functionals": {"all_give_the_reaction_with_the_elements_one_sign": true}, "bare_at_mid-gap_in_HSE06": [{"charge": "+1", "net_spin_moment_mu_B": 0, "atoms": [{"atom": "Al136", "bonds_angstrom": {"N129": 1.841, "N121": 1.843, "N122": 1.844}, "bond_angles_degrees": [118.4, 120.6, 121.0], "iao_charge": 1.14, "iao_charge_in_the_clean_stack": 0.92}], "largest_move_of_a_host_atom_angstrom": {"within 5 Å": 0.51, "beyond": 0.07}, "included_correction_for_periodic_images_eV": 0.11}], "passivated_in_HSE06": [{"charge": "+2", "net_spin_moment_mu_B": 0, "atoms": [{"atom": "Ge293", "bonds_angstrom": {"N121": 1.854, "N129": 1.854, "N122": 1.857, "N91": 2.062}, "bond_angles_degrees": [93.3, 94.2, 95.0, 118.0, 120.0, 120.5], "iao_charge": 1.29}, {"atom": "Ga76", "bonds_angstrom": {"N61": 1.89, "N69": 1.9, "N62": 1.901}, "bond_angles_degrees": [113.7, 114.3, 116.9], "iao_charge": 0.89, "iao_charge_in_the_clean_stack": 0.85}, {"atom": "N91", "bonds_angstrom": {"Al106": 1.921, "Ga114": 1.98, "Ga107": 1.982, "Ge293": 2.062}, "bond_angles_degrees": [84.8, 85.3, 85.8, 117.6, 119.9, 120.5], "iao_charge": -0.94, "iao_charge_in_the_clean_stack": -0.91}], "new_bonds_angstrom": {"N91–Ge293": 2.06, "N121–Ge293": 1.85, "N122–Ge293": 1.86, "N129–Ge293": 1.85}, "broken_bonds_angstrom": {"Ga76–N91": 2.56}, "largest_move_of_a_host_atom_angstrom": {"within 5 Å": 0.38, "beyond": 0.09}, "included_correction_for_periodic_images_eV": 0.39}, {"charge": "+1", "net_spin_moment_mu_B": 1, "atoms": [{"atom": "Ge293", "bonds_angstrom": {"N121": 1.909, "N129": 1.909, "N122": 1.91}, "bond_angles_degrees": [109.3, 110.9, 111.4], "iao_charge": 0.93}], "new_bonds_angstrom": {"N121–Ge293": 1.91, "N122–Ge293": 1.91, "N129–Ge293": 1.91}, "largest_move_of_a_host_atom_angstrom": {"within 5 Å": 0.08, "beyond": 0.07}, "hirshfeld_spins": {"Ge293": 0.48, "N121": 0.11, "N122": 0.09, "N129": 0.09}, "hyperfine_couplings_MHz": [{"atom": "Ge293", "isotope": "Ge-73", "isotropic": -355.0, "principal_values": [-402.3, -331.6, -331.2]}, {"atom": "N121", "isotope": "N-14", "isotropic": 23.1, "principal_values": [16.9, 17.0, 35.4]}, {"atom": "N122", "isotope": "N-14", "isotropic": 23.4, "principal_values": [18.2, 18.3, 33.8]}, {"atom": "N129", "isotope": "N-14", "isotropic": 21.5, "principal_values": [16.3, 16.5, 31.8]}], "localised_orbitals": [{"eV": 0.31, "spin": "up", "filling": 1.0, "share_on_the_near_atoms": 0.7, "largest_shares": {"Ge293": 0.31, "N121": 0.1, "N122": 0.09, "N129": 0.08}}, {"eV": 2.39, "spin": "down", "filling": 0.0, "share_on_the_near_atoms": 0.86, "largest_shares": {"Ge293": 0.41, "N121": 0.1, "N122": 0.09, "N129": 0.09}}], "included_correction_for_periodic_images_eV": 0.11}, {"charge": "0", "net_spin_moment_mu_B": 0, "atoms": [{"atom": "Ge293", "bonds_angstrom": {"N129": 2.028, "N121": 2.034, "N122": 2.038}, "bond_angles_degrees": [100.4, 102.1, 103.5], "iao_charge": 0.59}], "new_bonds_angstrom": {"N121–Ge293": 2.03, "N122–Ge293": 2.04, "N129–Ge293": 2.03}, "largest_move_of_a_host_atom_angstrom": {"within 5 Å": 0.03, "beyond": 0.02}, "localised_orbitals": [{"eV": 1.04, "spin": "both", "filling": 1.0, "share_on_the_near_atoms": 0.83, "largest_shares": {"Ge293": 0.37, "N121": 0.11, "N122": 0.09, "N129": 0.09}}], "included_correction_for_periodic_images_eV": 0.0, "near_atoms_angstrom": {"Ge293": [0.0, 0.0, 0.0], "N129": [-1.76, -0.42, -0.92], "N121": [1.32, -1.27, -0.89], "N122": [0.46, 1.78, -0.88], "H186": [0.09, 0.93, 2.31], "Ga150": [-2.27, -2.17, -0.24], "Al145": [-3.06, 0.86, -0.41], "Ga137": [3.12, -0.75, -0.29], "Ga138": [2.24, 2.34, -0.21], "Ga142": [1.02, -3.08, -0.12], "Ga148": [-0.88, 3.14, -0.47], "Al106": [1.34, -1.25, -2.82], "Ga114": [-1.73, -0.48, -2.87], "H152": [-0.39, 2.81, 1.88], "Ga107": [0.48, 1.78, -2.86], "N266": [-2.91, 1.22, 1.39], "N185": [0.19, 1.66, 3.02]}}, {"charge": "−1", "net_spin_moment_mu_B": 1, "atoms": [{"atom": "Ge293", "bonds_angstrom": {"N129": 2.01, "N121": 2.05, "N122": 2.085}, "bond_angles_degrees": [98.6, 100.4, 104.0], "iao_charge": 0.57}, {"atom": "Ga150", "bonds_angstrom": {"N129": 2.009, "N135": 2.03, "N134": 2.041}, "bond_angles_degrees": [105.0, 106.4, 109.4], "iao_charge": 0.6, "iao_charge_in_the_clean_stack": 0.89}], "new_bonds_angstrom": {"N121–Ge293": 2.05, "N122–Ge293": 2.09, "N129–Ge293": 2.01}, "largest_move_of_a_host_atom_angstrom": {"within 5 Å": 0.26, "beyond": 0.18}, "hirshfeld_spins": {"Ga150": 0.34, "N135": 0.11, "N155": 0.07, "Ge293": 0.06}, "hyperfine_couplings_MHz": [{"atom": "Ga150", "isotope": "Ga-69", "isotropic": 3103.8, "principal_values": [3039.6, 3050.2, 3221.7]}, {"atom": "N135", "isotope": "N-14", "isotropic": 92.1, "principal_values": [87.7, 88.1, 100.4]}, {"atom": "N155", "isotope": "N-14", "isotropic": 51.6, "principal_values": [48.9, 49.2, 56.5]}, {"atom": "Ga142", "isotope": "Ga-69", "isotropic": 48.3, "principal_values": [44.1, 45.1, 55.9]}], "localised_orbitals": [{"eV": 1.36, "spin": "up", "filling": 1.0, "share_on_the_near_atoms": 0.83, "largest_shares": {"Ge293": 0.37, "N121": 0.11, "N129": 0.1, "N122": 0.09}}, {"eV": 1.43, "spin": "down", "filling": 1.0, "share_on_the_near_atoms": 0.84, "largest_shares": {"Ge293": 0.38, "N121": 0.11, "N129": 0.1, "N122": 0.09}}, {"eV": 3.71, "spin": "up", "filling": 1.0, "share_on_the_near_atoms": 0.52, "largest_shares": {"Ga150": 0.32, "N135": 0.11, "N155": 0.07, "N129": 0.06}}], "included_correction_for_periodic_images_eV": 0.11}, {"charge": "−2", "net_spin_moment_mu_B": 0, "atoms": [{"atom": "Ge293", "bonds_angstrom": {"N129": 2.003, "N121": 2.063, "N122": 2.195}, "bond_angles_degrees": [94.9, 97.7, 104.3], "iao_charge": 0.51}, {"atom": "Ga150", "bonds_angstrom": {"N135": 2.054, "N129": 2.089, "N134": 2.292}, "bond_angles_degrees": [95.0, 97.8, 111.1], "iao_charge": 0.38, "iao_charge_in_the_clean_stack": 0.89}, {"atom": "N155", "bonds_angstrom": {"H156": 1.021, "Si215": 1.684, "Si231": 1.752}, "bond_angles_degrees": [89.6, 118.6, 122.1], "iao_charge": -1.0, "iao_charge_in_the_clean_stack": -0.91}], "new_bonds_angstrom": {"N121–Ge293": 2.06, "N122–Ge293": 2.2, "N129–Ge293": 2.0}, "broken_bonds_angstrom": {"Ga150–N155": 2.53}, "largest_move_of_a_host_atom_angstrom": {"within 5 Å": 0.51, "beyond": 0.25}, "localised_orbitals": [{"eV": 1.68, "spin": "both", "filling": 1.0, "share_on_the_near_atoms": 0.83, "largest_shares": {"Ge293": 0.35, "N121": 0.11, "N129": 0.11, "N122": 0.09}}, {"eV": 3.9, "spin": "both", "filling": 1.0, "share_on_the_near_atoms": 0.6, "largest_shares": {"Ga150": 0.3, "N135": 0.11, "Ge293": 0.08, "N129": 0.06}}], "included_correction_for_periodic_images_eV": 0.45}], "charges_tried_and_not_held_with_the_passivant": {"r²SCAN": {"−2": "an electron lay in the stack's own empty states, wholly or in part"}}, "run_times": ["r²SCAN relaxation in our DFT code, 6 runs (291 to 292 atoms): 58 to 401 s each on 16 vCPUs (AMD EPYC).", "search of the defect's forms with the learned potential PET-MAD, 2 runs (291 atoms): 243 to 403 s each on 16 vCPUs (AMD EPYC).", "r²SCAN single point with a search for lower states in our DFT code, 4 runs (291 to 292 atoms): 137 to 522 s each on 16 vCPUs (AMD EPYC).", "r²SCAN rough single points on the proposed forms in our DFT code, 3 runs (291 atoms): 79 to 133 s each on 16 vCPUs (AMD EPYC).", "HSE06 relaxation in our DFT code (292 atoms): 342 s on 16 vCPUs (AMD EPYC).", "HSE06 single point with a search for lower states in our DFT code, 4 runs (291 to 292 atoms): 34 to 43 s each on one H200.", "HSE06 relaxation in our DFT code, 3 runs (291 atoms): 16 to 29 s each on one H200.", "HISS single point with a search for lower states in our DFT code, 4 runs (291 to 292 atoms): 50 to 84 s each on one H200.", "TASK single point with a search for lower states in our DFT code, 4 runs (291 to 292 atoms): 134 to 381 s each on 16 vCPUs (AMD EPYC).", "r²SCAN relaxation in our DFT code, 10 runs (291 atoms): 13 to 30 s each on one H100.", "r²SCAN single point with a search for lower states in our DFT code, 4 runs (291 atoms): 13 to 27 s each on one H100.", "HSE06 relaxation in our DFT code, 5 runs (291 atoms): 18 to 37 s each on one H100.", "HSE06 single point with a search for lower states in our DFT code, 5 runs (291 atoms): 36 to 68 s each on one H100.", "HISS single point with a search for lower states in our DFT code, 5 runs (291 atoms): 53 to 94 s each on one H100.", "TASK single point with a search for lower states in our DFT code, 5 runs (291 atoms): 12 to 22 s each on one H100."]}